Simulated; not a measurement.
{"formula": "MnScAlS4", "space_group": "Imma", "property": "dielectric response", "method": {"name": "r²SCAN finite displacements for the vibrations and the Born charges, by forces and Berry phases, and PBEsol+U (U = 3.9 eV on Mn) perturbation theory for the electronic permittivity, at 0 K, in its magnetic order", "program": "dft", "known_error": "In our tests on magnetic insulators, nearly all with a U, PBEsol's electronic permittivity on its own structures was typically 17% above the measured one (17 crystals, whose mean errors ran from 5 to 40%), and in CrN, where it stood in as it does here, both permittivities were about 35% above those of one measured film."}, "notes": ["The indices and the reflectance, at normal incidence, hold well below the gap and above the vibrations, and the polarisability is by Clausius and Mossotti's relation. A single permittivity is a mean over directions, and the single index and the reflectance follow from the mean electronic permittivity. The principal indices are listed lowest first, and the birefringence is their spread.", "Tensors have x along a and y in the plane of a and b, and a Born tensor is that of the atom at its site's listed position, with a row for each direction of the field. An element's sites are numbered in the structure's order.", "The listed frequencies are harmonic, at Γ and transverse, with each degenerate set given once. Stability away from Γ wasn't calculated.", "The remaining notes are on the crystal's structure and ground state.", "r²SCAN can choose the wrong magnetic order, or give one to a crystal that really has none."], "caution": "Some of these results are doubtful; see the notes after them.", "structure": {"cell": {"a": 7.296, "b": 7.363, "c": 10.388}, "sites": [["Mn", "4c", 0.25, 0.25, 0.25], ["Sc", "4a", 0, 0, 0], ["Al", "4e", 0, 0.25, 0.6325], ["S", "8h", 0, 0.0068, 0.2471], ["S", "8i", 0.2477, 0.25, 0.0001]], "relaxed_in": "r²SCAN", "starting_structure": "a calculated one from the Alexandria database"}, "values": {"static_permittivity": 14.9, "electronic_permittivity": 7.26, "ionic_permittivity": 7.66, "refractive_index": 2.69, "principal_refractive_indices": [2.651, 2.695, 2.738], "birefringence": 0.087, "reflectance_below_the_gap": 0.21, "electronic_polarisability_Å3_per_formula_unit": 22.5, "static_permittivity_tensor": [[13.4, 0, 0], [0, 16.4, 0], [0, 0, 14.9]], "electronic_permittivity_tensor": [[7.03, 0, 0], [0, 7.5, 0], [0, 0, 7.26]], "born_charges_e": [{"site": "Mn", "mean": 2.4, "tensor": [[2.4, 0, 0.25], [0, 2.52, 0], [0.28, 0, 2.29]]}, {"site": "Sc", "mean": 3.8, "tensor": [[3.21, 0, 0], [0, 4.24, 0.2], [0, 0.18, 3.97]]}, {"site": "Al", "mean": 3.31, "tensor": [[3.4, 0, 0], [0, 3.2, 0], [0, 0, 3.31]]}, {"site": "S1", "mean": -2.34, "tensor": [[-1.59, 0, 0], [0, -2.68, 0.68], [0, 0.55, -2.74]]}, {"site": "S2", "mean": -2.42, "tensor": [[-2.91, 0, 0.61], [0, -2.3, 0], [0.74, 0, -2.05]]}], "infrared_active_frequencies_cm-1": [81, 95, 97, 108, 123, 130, 201, 201, 205, 215, 238, 239, 272, 306, 317, 320, 363, 375, 389, 405], "permittivity_that_each_adds": [0.02, 0.06, 0.04, 0.06, 0.0, 0.03, 1.29, 1.16, 0.14, 0.91, 1.08, 0.15, 0.42, 0.0, 0.18, 0.26, 0.75, 0.13, 0.46, 0.53], "other_optical_frequencies_cm-1": [87, 124, 160, 161, 161, 172, 206, 209, 209, 210, 230, 263, 275, 276, 293, 380, 386, 396, 415], "highest_polar_longitudinal_frequency_cm-1": 460}, "ground_state": {"method": "r²SCAN", "program": "dft", "energy_above_hull_meV_per_atom": 42, "magnetic_order": "antiferromagnetic"}, "notes_on_the_results": {"notes": ["Perturbation theory here doesn't take r²SCAN with spin, so the electronic permittivity is PBEsol+U's, on the same structure. HSE06 gave no electronic permittivity. The response to a field didn't converge with the k-points of our usual mesh, and no finer one was run. So PBEsol stood in for HSE06, with a U of 3.9 eV on Mn. In our tests PBEsol+U's value was 8 to 34% above HSE06's in seven magnets, and 81% in one with a narrow gap, so it doesn't compare well with another crystal's in HSE06.", "Of the 7.66 that the ions add to the mean permittivity, 1.29 comes from the vibration at 201 cm⁻¹ (kinetic energy 54% S and 34% Mn), 1.16 from that at 201 cm⁻¹ (54% S, 32% Mn and 12% Sc) and 1.08 from that at 238 cm⁻¹ (60% S and 40% Sc). The polar vibrations' mean frequency, weighted by what each adds and taken over inverse squares, is 233 cm⁻¹. That leaves out those under 97 cm⁻¹, which together add only 0.08.", "The lowest optical vibration's kinetic energy is 72% Mn, 18% S and 10% Sc, and the highest one's 60% Al and 40% S.", "With so narrow a gap the electronic permittivity can be far off.", "Whether it has a gap depends on its magnetic state, since it is a metal in at least one other that was tried.", "The structure's symmetry forbids piezoelectricity.", "For comparison, the crystal was relaxed again and calculated wholly in PBEsol, with a U of 3.9 eV on Mn. Its volume there is 1.0% smaller. Its gap on the k-mesh is then 0.43 eV. That gives a mean electronic permittivity of 7.28 and a static one of 15.1, with the lowest vibration at 73 cm⁻¹. That relaxation, and any run in PBEsol with phonons or Berry phases, count in this record's times, but not in its values.", "A separate calculation in HSE06, on the structure that is given, and free to go on to a finer k-mesh, gave a mean electronic permittivity of 5.99.", "The remaining notes are on the crystal's structure and ground state.", "Without a U, the gap in r²SCAN of a compound with moments on an open d shell can be several times too narrow."]}, "run_times": {"this_property": ["r²SCAN finite-difference Γ-point phonons with their ground state (28 atoms, 72 k-points, spin-polarised): 17 min on 16 vCPUs (Intel Xeon).", "r²SCAN single point with Berry-phase polarisation, 16 runs (28 atoms, 100 k-points, spin-polarised): 17 s to 2.4 min each on 16 vCPUs, summing to 19 min.", "HSE06 single point (28 atoms, 3×3×3 k-mesh, spin-polarised): 2.9 min on 16 vCPUs (Intel Xeon).", "HSE06 DFPT permittivity and Born charges with their ground state (28 atoms, 3×3×3 k-mesh, spin-polarised): 70 min on 32 vCPUs (AMD EPYC).", "PBEsol+U single point, 2 runs (28 atoms, 24 k-points, spin-polarised): 29 to 30 s each on 4 vCPUs (AMD EPYC).", "PBEsol+U single point, 3 runs (28 atoms, spin-polarised): from 12 s (72 k-points) to 20 s (128 k-points) on 16 vCPUs (AMD EPYC), summing to 49 s.", "PBEsol+U search for the lowest filling of the orbitals (28 atoms, 4 k-points, spin-polarised, light settings): 11 s on 4 vCPUs (AMD EPYC).", "PBEsol+U single point with band energies, 4 runs (28 atoms, 72 k-points, spin-polarised): from 11 s (bands at 4 k-points) to 42 s (bands at 70 k-points) on 16 vCPUs (AMD EPYC), summing to 97 s.", "PBEsol+U DFPT permittivity and Born charges with their ground state (28 atoms, 72 k-points, further k-points of its own for the field's response, spin-polarised): 9.6 min on 16 vCPUs (Intel Xeon).", "PBEsol+U relaxation (28 atoms, 36 k-points, spin-polarised, 5 steps): 22 s on 16 vCPUs (AMD EPYC).", "PBEsol+U DFPT Γ-point phonons, permittivity and Born charges with their ground state (28 atoms, 72 k-points, further k-points of its own for the field's response, spin-polarised): 12 min on 16 vCPUs (Intel Xeon).", "Together these used 54 vCPU-hours."]}}